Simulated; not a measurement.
{"formula": "Rb2CuRhCl6", "space_group": "Fm-3m", "property": "lattice thermal conductivity", "of": {"temperature_K": 300}, "method": {"name": "the phonons' Boltzmann equation with three-phonon, four-phonon and isotope scattering, and wave-like tunnelling between branches, on forces from r²SCAN", "program": "The DFT code, phono3py 4.13 and FourPhonon 1.3, with our own scripts for the force constants", "known_error": "In our tests near 300 K, some in PBEsol, crystals that were too anharmonic for this method or had imaginary modes came out at 0.3 to 4 times the measured value."}, "notes": ["The crystal is taken as perfectly ordered, and any mixing of its elements on one kind of site, as in a solid solution, would usually lower the conductivity, and greatly if their masses differ widely.", "Wavevectors q are in the reciprocal axes of the conventional cell.", "The remaining notes are on the crystal's structure and ground state.", "r²SCAN binds monovalent Cu in halides too weakly against divalent Cu and the metal, by 0.3 to 0.5 eV for each Cu atom in our tests against measurement. So it makes the real CuCl, CuBr and CuI unstable, and halides with less Cu too stable.", "r²SCAN puts Cu's and Ag's filled d levels too high, so such a compound's gap is typically 1 to 2 eV too narrow, and can close."], "caution": "Some of these results are doubtful; see the notes after them.", "structure": {"cell": {"a": 9.756}, "sites": [["Rb", "8c", 0.25, 0.25, 0.25], ["Cu", "4a", 0, 0, 0], ["Rh", "4b", 0.5, 0.5, 0.5], ["Cl", "24e", 0.2544, 0, 0]], "relaxed_in": "r²SCAN", "starting_structure": "a calculated one from the Alexandria database"}, "values": {"conductivity_W_per_m_K": null}, "ground_state": {"method": "r²SCAN", "program": "dft", "energy_above_hull_meV_per_atom": 16, "magnetic_order": "none"}, "notes_on_the_results": {"notes": ["The conductivity isn't settled, since at 300 K the calculated widths of its phonons are on average 11.5% of their frequencies, and we trust this perturbation theory only up to 8%. Without four-phonon scattering, whose calculated rates are unsure once they are so high, the mean width would be 7.1%. The fitted force constants give no imaginary phonon.", "The solution itself came to 0.68 W/(m K), as a mean over directions. That and the figures below may be far off, and count as no values. In our tests, crystals that were too anharmonic mostly came out at 0.4 to 0.9 times their measured conductivities, but CuI at 4 times. The force constants were fitted to the forces in 52 randomly displaced supercells, with Born charges found by perturbation theory with r²SCAN.", "The heat capacity is 1.71 MJ/(m³ K). In displacements as large as classical thermal motion's, the cubic forces are 27% of the harmonic ones. The strongest bonds set that figure, which says little of a loosely held atom. Over all the modes, most of which carry little heat, the phonons' widths are on average 11.5% of their frequencies, and would be 7.1% without four-phonon scattering. Four-phonon collisions make 28% of the scattering of those that carry the heat.", "Half of the heat is carried by phonons below 47 cm⁻¹, and nine tenths below 147, in a spectrum that reaches 311 and whose widest gap runs from 176 to 222. Half is carried by free paths of over 3.5 nm, in modes that hold 1.8% of the heat capacity. Half is carried by phonons that are faster than 2.0 km/s, and half by those that live longer than 1.5 ps. These medians follow whichever modes still carry the heat, so more scattering can raise them.", "By frequency, in steps of 50 cm⁻¹ from zero, the shares of the heat are 59, 27, 5, 3, 1 and 5%, with 1% above 300. By branch, counted from the lowest at each wavevector, the first 6 carry 17, 27, 22, 3, 2 and 1%, and the other 24 together 27%.", "These are the 8 modes with the largest shares of the heat on this mesh of 729 wavevectors, each with its number of equivalent wavevectors, its frequency, speed and lifetime, and their joint share: branch 3 at q = (1/9, 1/9, 1/9), ×8, 28 cm⁻¹, 4.1 km/s, 7.8 ps, 10.1%; branch 3 at q = (2/9, 2/9, 0), ×12, 43 cm⁻¹, 3.6 km/s, 3.8 ps, 4.4%; branch 2 at q = (2/9, 2/9, 0), ×12, 25 cm⁻¹, 2.3 km/s, 7.5 ps, 3.4%; branch 1 at q = (2/9, 0, 0), ×6, 18 cm⁻¹, 2.3 km/s, 12 ps, 3.4%; branch 2 at q = (2/9, 0, 0), ×6, 18 cm⁻¹, 2.3 km/s, 12 ps, 3.4%; branch 3 at q = (1/3, 1/9, 1/9), ×24, 48 cm⁻¹, 3.5 km/s, 1.8 ps, 3.4%; branch 2 at q = (1/3, 1/9, 1/9), ×24, 27 cm⁻¹, 2.1 km/s, 3.4 ps, 2.5%; branch 2 at q = (5/9, 1/3, 1/9), ×48, 47 cm⁻¹, 1.9 km/s, 2.1 ps, 2.1%. The modes nearest Γ also stand for the longer waves that the mesh misses, so their shares, and those of the lowest frequencies, depend on the mesh. The four-phonon rates are sampled at random, so the lifetime and share of a mode that is scattered mostly that way can be far off.", "It would be 34% higher without four-phonon scattering, 1% higher with one isotope of each element, and 1% lower by relaxation times, which treat every collision as resisting the flow. Tunnelling between modes gives 32% of it, or 0.21 W/(m K), which is left out of the shares of the heat above. Our own correction for the longest sound waves, which phono3py's mesh samples poorly, gives 7% of the conductivity. In grains of 100 nm, whose walls scatter every phonon, it is 0.64 W/(m K), or 94% as much. That includes 0.21 W/(m K) of tunnelling, which was calculated again with the walls' scattering added to the modes' widths. Of the heat in those grains, tunnelling aside, half is carried below 48 cm⁻¹ and nine tenths below 151, and the lowest three branches carry 63%. Tunnelling isn't calculated again for the mean values without four-phonon scattering and with one isotope of each element, but is held at 0.21 W/(m K).", "By the fitted force constants, the lowest optical mode at Γ is 45 cm⁻¹, with 100% of its kinetic energy on Cl; and the lowest mode of the waves that double the cell, at L, is 40 cm⁻¹, moving the atoms mostly across the wavevector, with 51% of its kinetic energy on Cl, 30% on Rb and 19% on Rh. A mode can be low because its atoms are heavy, so these shares needn't show which atom is held most loosely.", "At 300 K its phonons are strongly damped. Heat then also shifts their frequencies, which is left out, and can change the value by a third or more.", "A separate calculation of its harmonic spectrum, by frozen waves, found no imaginary mode at its own wavevectors."]}, "run_times": {"this_property": ["Drawing of randomly displaced supercells: 1 s on 4 vCPUs (Intel Xeon).", "r²SCAN single point, 48 runs: from 7 s (30 atoms, 18 k-points) to 27 s (50 atoms, 9 k-points) on 16 vCPUs, summing to 8.9 min.", "r²SCAN single point, 8 runs (30 atoms): from 12 s (9 k-points) to 18 s (12 k-points) on 4 vCPUs (AMD EPYC), summing to 2.0 min.", "r²SCAN DFPT permittivity and Born charges with their ground state (10 atoms, 6×6×6 k-mesh, further k-points of its own for the field's response): 11 s on 16 vCPUs (AMD EPYC).", "phono3py and FourPhonon, phonon Boltzmann transport with three-phonon scattering and randomly sampled four-phonon processes, after a fit of force constants to given forces (10 atoms, 729 three-phonon q-points): 89 s on 16 vCPUs (AMD EPYC).", "Together these used 3.0 vCPU-hours."]}}